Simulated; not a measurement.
{"formula": "CdGeP2", "space_group": "I-42d", "property": "relaxed structure and ground state", "method": {"name": "r²SCAN0", "program": "dft", "in_general": "The crystal is relaxed with density functional theory in a plane-wave PAW code, using r²SCAN0, a hybrid of r²SCAN with a quarter of exact exchange, with spin. DFT starts from a learned potential's guess (PET-MAD or PET-OMat) where that lies near the starting structure, and from the starting structure too where the guess goes far. A few collinear magnetic orders are tried wherever a moment survives, and the relaxation keeps the starting symmetry unless such an order lowers it. All this is at 0 K, for perfectly ordered crystals, without zero-point energy, spin–orbit coupling, a Hubbard U or long-range dispersion forces. Here r²SCAN relaxes each crystal first and searches its magnetic orders. r²SCAN0 then relaxes it again on a coarser k-mesh, and its energy is corrected to the usual mesh by the change that r²SCAN shows between the two. In HSE06, where we tested it, that leaves an error of about 2 meV per atom in an insulator, and up to 20 in a metal. Where both functionals give a crystal no moments and a gap of over 0.15 eV, and r²SCAN shows that the coarser mesh displaces its structure, that is corrected in the same way.", "caveats": ["r²SCAN0 is meant for wide gaps. In our tests, those that it put under 5 eV were 0.8 eV too wide on average."]}, "structure": {"cell": {"a": 5.737, "c": 10.764}, "sites": [["Cd", "4a", 0, 0, 0], ["Ge", "4b", 0, 0, 0.5], ["P", "8d", 0.2849, 0.25, 0.125]], "relaxed_in": "r²SCAN0", "starting_structure": "a measured one from the Crystallography Open Database", "before_relaxation": {"space_group": "I-42d", "cell": {"a": 5.738, "c": 10.765}, "sites": [["Cd", "4a", 0, 0, 0], ["Ge", "4b", 0, 0, 0.5], ["P", "8d", 0.2839, 0.25, 0.125]]}}, "values": {"volume_Å3_per_atom": 22.15, "density_g_per_cm3": 4.63, "formation_energy_eV_per_atom": -0.196, "band_gap_eV": 2.64, "least_direct_gap_eV": 2.64, "magnetic_order": "none"}, "measured": ["Measured at an unlisted temperature: a = 5.738 Å and c = 10.765 Å (Zeitschrift für Kristallographie 155, 319, 1981; COD 8103559). The relaxed volume is the same. In the measured cell, the relaxed fractional coordinates put every atom within 0.01 Å of its measured place."], "notes_on_the_results": {"notes": ["Relaxed CdGeP₂: space group I-42d, 8 atoms in the primitive cell, 22.15 Å³ per atom, 4.63 g/cm³", "Neighbours: Cd has 4 P at 2.56 Å [CdP₄ tetrahedron, angles 106 to 117°]. Ge has 4 P at 2.32 Å [GeP₄ tetrahedron]. P has 2 Ge at 2.32 Å (116° apart) and 2 Cd at 2.56 Å. The shortest Cd–Cd distance is 3.93 Å, Cd–Ge 3.93 Å and Ge–Ge 3.93 Å.", "Formation energy: −0.196 eV per atom, from hcp Cd (space group P6_3/mmc), Ge (space group Fd-3m) and black P (space group Cmce; measured enthalpies usually start from red P or else from white P, which lies higher).", "Magnetism: no moments.", "r²SCAN had relaxed the crystal to 22.45 Å³ per atom.", "Band gap (r²SCAN0): 2.64 eV, direct, at Γ. On this structure r²SCAN's gap is 1.37 eV, and direct. r²SCAN0 is meant for wide gaps. In our tests, those that it put under 5 eV were 0.8 eV too wide on average."]}, "run_times": {"this_calculation": ["r²SCAN single point, 4 runs (8 atoms): from 3 s (32 k-points) to 33 s (75 k-points, spin-polarised) on 4 vCPUs, summing to 50 s.", "r²SCAN relaxation (8 atoms, 75 k-points, 4 steps): 29 s on 4 vCPUs (Intel Xeon 6975P-C).", "r²SCAN0 relaxation (8 atoms, 32 k-points, 4 steps): 43 s on 16 vCPUs (AMD EPYC).", "r²SCAN single point with band energies, 2 runs (8 atoms, 75 k-points): 6 s (bands at 8 k-points) and 8 s (bands at 38 k-points) on 4 vCPUs (AMD EPYC).", "r²SCAN0 single point with band energies (8 atoms, 5×5×5 k-mesh, bands at 3 k-points): 43 s on 16 vCPUs (AMD EPYC).", "Together these used 29 vCPU-minutes."]}}